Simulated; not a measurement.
{"formula": "HgSe", "space_group": "P3_221", "property": "self-trapping of a carrier as a small polaron", "of": {"carrier": "hole"}, "method": {"name": "r²SCAN+rVV10 supercell at one k-point, searched from several distortions in PBEsol, with the carrier's self-interaction avoided by taking its energy from an orbital of the distorted, neutral cell and its forces from a run with a twentieth of it", "program": "VASP 6.6.1, with our DFT code for the permittivities", "known_error": "In 34 cases in oxides and halides, of which only three were free holes, it agreed with measurement on whether a carrier traps itself."}, "notes": ["The values leave out spin–orbit coupling.", "The remaining notes are on the crystal's structure and ground state.", "Without spin–orbit coupling, a narrow gap in r²SCAN+rVV10 of a compound of Sb, Te, Hg or Tl can be too wide as well as too narrow."], "structure": {"cell": {"a": 4.299, "c": 9.793}, "sites": [["Hg", "3a", 0.3041, 0, "2/3"], ["Se", "3b", 0.4857, 0, "1/6"]], "relaxed_in": "r²SCAN+rVV10", "starting_structure": "a calculated one from the Materials Project"}, "values": {"trapping_energy_eV": 0.0}, "ground_state": {"method": "r²SCAN+rVV10", "program": "our DFT code", "energy_above_hull_meV_per_atom": 0, "magnetic_order": "none"}, "notes_on_the_results": {"notes": ["The supercell has 54 atoms, and its images lie 12.3 Å apart. In that cell, at one mean-value k-point, away from Γ, VASP relaxed four starting distortions with PBEsol, in which none bound the hole, and then the likeliest of them with r²SCAN+rVV10. In r²SCAN+rVV10, at that k-point, the undistorted cell's highest filled orbital is 80% on Se and 20% on Hg, counting only what lies within spheres about the atoms.", "No self-trapped hole was found. From the likeliest starting structure it spread too far to count as localised in both functionals, even when the forces that it exerts on the atoms were artificially increased. So the trapping energy is given as 0. A large polaron, wider than the cell, isn't ruled out.", "A starting distortion around a single atom was calculated for Se and Hg. The valence-band top is mixed with Hg's 5d levels, which r²SCAN+rVV10 puts too high. That favours a free hole, so a hole that would trap itself may have been missed."]}, "run_times": {"this_property": ["Our DFT code, r²SCAN single point, 2 runs (6 atoms): 6 s (81 k-points) and 8 s (243 k-points) on 4 vCPUs.", "Our DFT code, r²SCAN single point with band energies, 4 runs (6 atoms, 81 k-points): from 3 s (bands at 19 k-points) to 16 s (bands at 69 k-points) on 4 vCPUs, summing to 34 s.", "Our DFT code, r²SCAN DFPT Γ-point phonons, permittivity and Born charges with their ground state (6 atoms, 196 k-points, further k-points of its own for the field's response): 79 s on 4 vCPUs (AMD EPYC 9R45)."]}}